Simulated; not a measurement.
{"formula": "SrMgSn", "space_group": "P4/nmm", "property": "band gap", "method": {"name": "HSE06, without phonons or spin–orbit coupling, but for the values that name the coupling", "program": "dft", "known_error": "In our tests HSE06 closed several narrow gaps, of up to 0.3 eV, and an optical one of 0.75 eV. A zero can also be false where the real crystal has a lower symmetry."}, "caution": "The crystal's structure or ground state is in some doubt; see the notes after the results.", "structure": {"origin_choice": 2, "cell": {"a": 4.785, "c": 7.931}, "sites": [["Sr", "2c", 0.25, 0.25, 0.3358], ["Mg", "2a", 0.75, 0.25, 0], ["Sn", "2c", 0.25, 0.25, 0.7747]], "relaxed_in": "r²SCAN", "starting_structure": "a calculated one from the Alexandria database"}, "values": {"band_gap_eV": 0.0, "band_gap_with_spin_orbit_eV": 0.0}, "ground_state": {"method": "r²SCAN", "program": "dft", "energy_above_hull_meV_per_atom": 0, "band_gap_eV": 0.0, "band_gap_with_spin_orbit_eV": 0.0, "magnetic_order": "none"}, "notes_on_the_results": {"notes": ["The valence and conduction bands overlap, by at least 0.06 eV.", "When HSE06 is made self-consistent with spin–orbit coupling, any gap is still under 0.05 eV.", "The remaining notes are on the crystal's structure and ground state.", "The ground state's bands, in r²SCAN, touch or overlap only slightly, and that functional can close a real gap."]}, "run_times": {"this_property": ["HSE06 single point with band energies (6 atoms, 108 k-points, bands at 4 k-points): 22 s on 16 vCPUs (AMD EPYC).", "HSE06+SOC single point with band energies (6 atoms, 108 k-points, bands at 2 k-points): 2.0 min on 16 vCPUs (AMD EPYC).", "Together these used 38 vCPU-minutes."]}}